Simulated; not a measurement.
{"formula": "Y2Fe2RhIr2B4", "space_group": "Fmmm", "property": "Bader charges", "method": {"name": "r²SCAN, with Bader's analysis of the density", "program": "our DFT code", "known_error": "In our tests on over 100 crystals, our DFT code's and VASP's mean charges of an element differed by 0.01 e in the median, and by about 0.3 e at most, in perchlorates, where our DFT code's match a calculation with all the electrons."}, "notes": ["A Bader charge is not an oxidation state: in a salt it's usually smaller, and in an alloy it also counts how the atoms share the space.", "Our own script averages the atoms' charges, and gives any maximum of the density on a bond between two like atoms of a non-metal or metalloid to those atoms.", "Electrons between the atoms, as in an electride, count as an atom's unless the density has a maximum there.", "The values leave out spin–orbit coupling.", "The remaining notes are on the crystal's structure and ground state.", "r²SCAN puts the magnetic metals Cr, Fe and Co too low in energy beside many of their compounds, so one that has been made can seem unstable, most of all where that element is among its competing phases."], "values": {"mean_charges_e": {"Y": 1.78, "Fe": -0.09, "Rh": -0.56, "Ir": -0.66, "B": -0.38}, "mean_basin_volumes_Å3": {"Y": 14.1, "Fe": 11.7, "Rh": 16.7, "Ir": 17.4, "B": 9.2}}, "structure": {"cell": {"a": 5.338, "b": 9.491, "c": 11.033}, "sites": [["Y", "8i", 0, 0, 0.3545], ["Fe", "8f", 0.25, 0.25, 0.25], ["Rh", "4a", 0, 0, 0], ["Ir", "8e", 0.25, 0.25, 0], ["B", "16m", 0, 0.1643, 0.1404]], "relaxed_in": "r²SCAN", "starting_structure": "a calculated one from the Open Quantum Materials Database"}, "ground_state": {"method": "r²SCAN", "program": "our DFT code", "energy_above_hull_meV_per_atom": 90, "magnetic_order": "none"}, "run_times": {"this_property": ["Our DFT code, r²SCAN single point with Bader charges (11 atoms, 9×9×9 k-mesh): 17 s on 16 vCPUs (AMD EPYC)."]}}